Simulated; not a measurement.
{"formula": "RbCaPuCl6", "space_group": "P-31c", "property": "magnetic ground state among collinear orders", "method": {"name": "r²SCAN+rVV10", "program": "dft", "known_error": "On compounds of Ce, Yb and the actinides in our tests, it told rightly whether a magnet has a net moment or is an antiferromagnet in 29 of 41, and gave moments to 30 of 43 that have no magnetic order."}, "notes": ["The moments are spins alone, and a site's is that within a sphere whose radius is about 0.4 of its atom's shortest bond.", "The values with spin–orbit coupling rest on a further run, with no atom moved and the spins started along c. All the others leave it out. A small change in an actinide's spin doesn't show that the coupling matters little.", "A partly filled 5f shell has several states in r²SCAN, and a calculation can end in one that is up to 0.1 eV per atom above the lowest, with another gap and another ranking of the magnetic orders.", "The moments on plutonium are the spins alone, without the orbital moment, which opposes the spin and is usually as large or larger. The real moments on plutonium, and their order, may be quite different, or they may vanish. With five 5f electrons plutonium's real moment is about 1 μB at most, and with six it is zero, so a larger spin here doesn't mean a larger real moment.", "r²SCAN puts the filled 5f levels of plutonium too high and the empty ones too low, so the real gap may be much wider than r²SCAN's, as it was by 1.5 to 2 eV in our tests of three dioxides.", "With spin–orbit coupling a gap in r²SCAN+rVV10 is usually too narrow, so it needn't be nearer the real one than the gap without."], "caution": "Some of these results are doubtful; see the notes after them.", "structure": {"cell": {"a": 7.188, "c": 13.325}, "sites": [["Rb", "2b", 0, 0, 0], ["Ca", "2c", "1/3", "2/3", 0.25], ["Pu", "2d", "2/3", "1/3", 0.25], ["Cl", "12i", 0, 0.3743, 0.6358]], "relaxed_in": "r²SCAN+rVV10", "starting_structure": "a calculated one from the Alexandria database"}, "values": {"magnetic_order": "ferromagnetic", "kind_of_order_is_decided_in_this_method": false, "net_moment_μB_per_formula_unit": 5.0, "magnetisation_T": 0.2, "site_moments_μB": {"Pu": 4.71}, "with_spin_orbit": {"sizes_of_spin_moments_μB": {"Pu": 4.55}, "net_spin_moment_μB_per_formula_unit": 4.86}, "without_it_on_the_same_k_points": {"sizes_of_spin_moments_μB": {"Pu": 4.71}, "net_spin_moment_μB_per_formula_unit": 5.0}, "list_of_orders_from_another_structure_or_filling": [{"order": "spins opposed in none of the Pu–Pu pairs at 7.18 Å and all at 7.84 Å", "energy_meV_per_magnetic_atom": 0.0}, {"order": "parallel spins", "energy_meV_per_magnetic_atom": 0}, {"order": "spins opposed in all of the Pu–Pu pairs at 7.18 Å and all at 7.84 Å", "energy_meV_per_magnetic_atom": 0.0}, {"order": "spins opposed in all of the Pu–Pu pairs at 7.18 Å and none at 7.84 Å", "energy_meV_per_magnetic_atom": 0.1}]}, "ground_state": {"method": "r²SCAN+rVV10", "program": "dft", "energy_above_hull_meV_per_atom": 50}, "notes_on_the_results": {"notes": ["Opposed spins lay about as low or lower in the rougher runs, and that order may not have been relaxed in the structure by which parallel spins then gained, so the kind of order isn't decided.", "By their coarse meshes of k-points, the list's energies can be several meV off.", "The runs in the list of orders had another structure, spin state or filling of the orbitals than the ground state, so their energies don't measure the coupling of its spins.", "This is the lowest state found from 14 collinear starts. The list's distances and energies, per Pu, are from rougher runs with fewer k-points, on one structure close to the final one. With the two compared states relaxed and with the full k-points, the best other state (spins opposed in half of the pairs at 7.18 Å and all at 7.84 Å) lies 3.0 meV per Pu higher. The list leaves out further states, from +0.4 up.", "Parallel spins gain 290 meV per Pu on leaving the crystal's symmetry, under which the electrons share a degenerate level's orbitals equally. That comes from filling some of those orbitals rather than others, together with the distortion, and mostly from the filling if the atoms hardly move.", "Spin–orbit coupling, which the search of orders leaves out, splits an f shell's levels by itself, so the real crystal may gain nothing by distorting.", "A distortion to a lower symmetry strains the crystal by up to 0.3% and shifts atoms by up to 0.03 Å, which is averaged out in the structure that is given."]}}